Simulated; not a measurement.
{"formula": "K2SiO2(NH2)2", "space_group": "P2_1/c", "property": "dielectric response", "method": {"name": "r²SCAN perturbation theory, at 0 K", "program": "dft"}, "notes": ["Harmonic stretches of bonds to H lie several per cent above the real ones.", "Any group that turns in the real crystal, and would add to the static permittivity, is held here in one orientation.", "The indices and the reflectance, at normal incidence, hold well below the gap and above the vibrations, and the polarisability is by Clausius and Mossotti's relation. A single permittivity is a mean over directions, and the single index and the reflectance follow from the mean electronic permittivity. The principal indices are listed lowest first, and the birefringence is their spread.", "Tensors have x along a and y in the plane of a and b, and a Born tensor is that of the atom at its site's listed position, with a row for each direction of the field. An element's sites are numbered in the structure's order.", "The listed frequencies are harmonic, at Γ and transverse, with each degenerate set given once. Stability away from Γ wasn't calculated.", "The remaining notes are on the crystal's structure and ground state.", "The gap in r²SCAN is typically 20 to 30% too narrow, by our tests."], "values": {"static_permittivity": 6.92, "electronic_permittivity": 2.59, "ionic_permittivity": 4.33, "refractive_index": 1.61, "principal_refractive_indices": [1.604, 1.606, 1.614], "birefringence": 0.01, "reflectance_below_the_gap": 0.054, "electronic_polarisability_Å3_per_formula_unit": 10.3, "static_permittivity_tensor": [[7.54, 0, -0.34], [0, 6.8, 0], [-0.34, 0, 6.43]], "electronic_permittivity_tensor": [[2.58, 0, -0.01], [0, 2.57, 0], [-0.01, 0, 2.6]], "born_charges_e": [{"site": "K1", "mean": 1.16, "tensor": [[1.17, 0.03, 0.02], [0.02, 1.13, -0.01], [-0.02, 0, 1.17]]}, {"site": "K2", "mean": 1.19, "tensor": [[1.22, -0.02, 0], [-0.02, 1.18, 0.03], [-0.01, 0.03, 1.18]]}, {"site": "Si", "mean": 2.62, "tensor": [[2.54, -0.13, -0.02], [-0.07, 2.68, 0.08], [0.07, 0.09, 2.64]]}, {"site": "O1", "mean": -1.78, "tensor": [[-1.94, 0.3, -0.14], [0.25, -1.78, 0.2], [-0.19, 0.24, -1.62]]}, {"site": "O2", "mean": -1.76, "tensor": [[-1.46, -0.03, -0.02], [-0.05, -2.24, 0.17], [0, 0.22, -1.59]]}, {"site": "N1", "mean": -1.3, "tensor": [[-0.97, 0.03, 0.17], [0.01, -1.19, -0.11], [0.24, -0.11, -1.76]]}, {"site": "N2", "mean": -1.3, "tensor": [[-1.69, 0.12, 0.09], [0.16, -1.1, -0.03], [0.17, -0.02, -1.09]]}, {"site": "H1", "mean": 0.35, "tensor": [[0.31, -0.07, -0.11], [-0.14, 0.43, 0.19], [-0.19, 0.21, 0.32]]}, {"site": "H2", "mean": 0.23, "tensor": [[0.17, -0.02, -0.04], [0.03, 0.31, -0.04], [-0.07, -0.1, 0.21]]}, {"site": "H3", "mean": 0.28, "tensor": [[0.32, 0.12, -0.08], [0.09, 0.23, -0.08], [-0.1, -0.12, 0.29]]}, {"site": "H4", "mean": 0.31, "tensor": [[0.32, -0.09, 0.14], [-0.1, 0.36, -0.11], [0.1, -0.05, 0.24]]}], "infrared_active_frequencies_cm-1": [76, 81, 97, 104, 114, 117, 120, 129, 136, 137, 138, 142, 147, 153, 165, 168, 173, 174, 182, 184, 194, 283, 296, 332, 336, 409, 411, 429, 433, 438, 441, 531, 544, 637, 637, 711, 711, 739, 750, 762, 764, 811, 815, 899, 918, 920, 924, 973, 976, 1048, 1051, 1610, 1614, 1627, 1639, 3349, 3354, 3357, 3359, 3435, 3444, 3516, 3516], "permittivity_that_each_adds": [0.09, 0.0, 0.35, 0.01, 0.0, 0.28, 0.06, 0.26, 0.15, 0.12, 0.35, 0.21, 0.67, 0.17, 0.06, 0.09, 0.44, 0.05, 0.04, 0.16, 0.01, 0.02, 0.03, 0.01, 0.0, 0.0, 0.02, 0.09, 0.01, 0.09, 0.01, 0.01, 0.02, 0.03, 0.02, 0.02, 0.0, 0.0, 0.12, 0.01, 0.01, 0.07, 0.0, 0.0, 0.05, 0.04, 0.0, 0.01, 0.01, 0.04, 0.01, 0.0, 0.0, 0.0, 0.0, 0.0, 0.0, 0.0, 0.0, 0.0, 0.0, 0.0, 0.0], "other_optical_frequencies_cm-1": [70, 70, 80, 97, 98, 100, 111, 111, 112, 116, 118, 131, 132, 143, 143, 144, 155, 160, 168, 171, 178, 188, 190, 201, 289, 312, 338, 342, 420, 430, 444, 444, 449, 455, 462, 470, 629, 631, 707, 711, 742, 746, 750, 772, 795, 832, 914, 918, 940, 943, 973, 987, 1020, 1025, 1640, 1650, 1655, 1661, 3348, 3352, 3353, 3362, 3435, 3443, 3516, 3518], "highest_polar_longitudinal_frequency_cm-1": 3517}, "structure": {"cell": {"a": 6.621, "b": 9.942, "c": 7.582, "beta": 90.99}, "sites": [["K", "4e", 0.1523, 0.0647, 0.3403], ["K", "4e", 0.163, 0.6941, 0.5241], ["Si", "4e", 0.2885, 0.0768, 0.7543], ["O", "4e", 0.1016, 0.1661, 0.6816], ["O", "4e", 0.2803, 0.5792, 0.2001], ["N", "4e", 0.2857, 0.0951, 0.9863], ["N", "4e", 0.4734, 0.6384, 0.813], ["H", "4e", 0.246, 0.1878, 0.0327], ["H", "4e", 0.4124, 0.0687, 0.0552], ["H", "4e", 0.4449, 0.6219, 0.9432], ["H", "4e", 0.4483, 0.7378, 0.7872]], "relaxed_in": "r²SCAN", "starting_structure": "a calculated one from the Materials Project"}, "ground_state": {"method": "r²SCAN", "program": "dft", "energy_above_hull_meV_per_atom": 0, "magnetic_order": "none"}, "notes_on_the_results": {"notes": ["Of the 4.33 that the ions add to the mean permittivity, 0.67 comes from the vibration at 147 cm⁻¹ (kinetic energy 43% K, 26% O and 18% N), 0.44 from that at 173 cm⁻¹ (34% K, 34% O and 21% N) and 0.35 from that at 97 cm⁻¹ (65% K and 25% O). The polar vibrations' mean frequency, weighted by what each adds and taken over inverse squares, is 149 cm⁻¹. That leaves out those under 97 cm⁻¹, which together add only 0.10.", "The lowest optical vibration's kinetic energy is 47% K, 28% O and 16% N, and the highest one's 93% H.", "The structure's symmetry forbids piezoelectricity."], "on_the_method": {"known_error": "In our tests against measurements, in r²SCAN, electronic permittivities of main-group and closed-shell compounds were typically 4% too high (65 crystals), and static ones under 20 were 4% off (85, mostly measured at room temperature), but no tested crystal was molecular or hydrogen-bonded."}}, "run_times": {"this_property": ["r²SCAN DFPT Γ-point phonons, permittivity and Born charges with their ground state (44 atoms, 24 k-points, further k-points of its own for the field's response): 3.5 min on 16 vCPUs (Intel Xeon)."]}}